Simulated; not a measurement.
{"formula": "Na3TlPa2Te6", "space_group": "C2/m", "property": "electric field gradients and quadrupole couplings", "method": {"name": "r²SCAN+rVV10", "program": "dft", "known_error": "In our tests on 74 crystals, none a known magnet or with a U, 83 quadrupole couplings lay typically 10% from the measured ones, but small ones can be far off, and in four salts with nearly degenerate d orbitals Fe's Mössbauer splittings were mostly 1.6 to 3 times too large."}, "notes": ["The gradients are for atoms at rest. Vzz is the tensor's principal value of largest size. A coupling is the size of eQVzz/h, for the isotope's tabulated quadrupole moment Q (Stone, IAEA, INDC(NDS)-0833, 2021). A site's number counts its element's sites in the structure's order.", "Spin–orbit coupling is left out, which can move the gradients at and beside Tl, Pa and Te. In our tests it moved some heavy elements' by next to nothing, and Bi's in Bi₂Se₃ by over half.", "We haven't compared a gradient at Tl with measurement, so the known error doesn't cover it.", "The gradients are those of the magnetic state, whose order, uneven filling of the orbitals or slight distortion can give a site a gradient or an asymmetry that the structure's symmetry forbids. Where it makes a site's atoms differ, the largest is given. An NQR line leaves out the hyperfine field of that order, which would split it.", "The remaining notes are on the crystal's structure and ground state.", "Few compounds of Pa have been made, so a missing competing phase is likelier than usual.", "A partly filled 5f shell has several states in r²SCAN, and a calculation can end in one that is up to 0.1 eV per atom above the lowest, with another gap and another ranking of the magnetic orders.", "With moments on an open 5f shell, the gap in r²SCAN+rVV10 was typically one to two thirds of HSE06's in our tests, both without spin–orbit coupling, which may narrow them.", "With spin–orbit coupling a gap in r²SCAN+rVV10 is usually too narrow, so it needn't be nearer the real one than the gap without.", "r²SCAN+rVV10 can choose the wrong magnetic order, or give one to a crystal that really has none."], "caution": "The crystal's structure or ground state is in some doubt; see the notes after the results.", "values": {"sites": {"Na1": {"Vzz_1e21_V_per_m2": 0.78, "asymmetry": 0.04, "Vzz_axis": "towards a neighbouring Te", "isotope": "23Na", "quadrupole_coupling_size_MHz": 1.96, "highest_NQR_line_MHz": 0.978}, "Na2": {"Vzz_1e21_V_per_m2": -0.58, "asymmetry": 0.22, "Vzz_axis": "towards a neighbouring Te", "isotope": "23Na", "quadrupole_coupling_size_MHz": 1.47, "highest_NQR_line_MHz": 0.739}, "Tl": {"Vzz_1e21_V_per_m2": 7.28, "asymmetry": 0.29}, "Pa": {"Vzz_1e21_V_per_m2": null}, "Te1": {"Vzz_1e21_V_per_m2": -1.99, "asymmetry": 0.26}, "Te2": {"Vzz_1e21_V_per_m2": 3.38, "asymmetry": 0.69}, "Te3": {"Vzz_1e21_V_per_m2": -7.74, "asymmetry": 0.62}}}, "structure": {"cell": {"a": 19.516, "b": 4.516, "c": 9.263, "beta": 100.79}, "sites": [["Na", "2a", 0, 0, 0], ["Na", "4i", 0.3453, 0, 0.6602], ["Tl", "2c", 0, 0, 0.5], ["Pa", "4i", 0.3368, 0, 0.1672], ["Te", "4i", 0.1711, 0, 0.0747], ["Te", "4i", 0.1765, 0, 0.6108], ["Te", "4i", 0.4901, 0, 0.23]], "relaxed_in": "r²SCAN+rVV10", "starting_structure": "a calculated one from the Alexandria database"}, "ground_state": {"method": "r²SCAN+rVV10", "program": "dft", "energy_above_hull_meV_per_atom": 46, "magnetic_order": "antiferromagnetic"}, "notes_on_the_results": {"notes": ["In 10²¹ V/m², Vzz comes out as −10.0 (asymmetry 0.49) at Pa. That isn't given as a value, since the f shell may be partly filled, and this calculation can't be relied on for which of its orbitals are filled.", "The remaining notes are on the crystal's structure and ground state.", "The ground state's moments on protactinium are the spins alone, without the orbital moments that spin–orbit coupling brings. The real moments on protactinium, and their order, may be quite different, or they may vanish.", "The ground state's band edges weren't searched for again with spin–orbit coupling, so its gap with that may be too wide."]}, "run_times": {"this_property": ["r²SCAN+rVV10 single point with electric field gradients, with its SCF unconverged (24 atoms, 60 k-points, spin-polarised): 20 min on 16 vCPUs (Intel Xeon).", "r²SCAN+rVV10 single point with electric field gradients (24 atoms, 60 k-points, spin-polarised): 20 min on 32 vCPUs (Intel Xeon).", "Together these used 16 vCPU-hours."]}}